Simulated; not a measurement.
{"formula": "Mg2SnSiP4", "space_group": "I-4", "property": "point defect", "of": {"defect": "Sn on Mg's site", "site": ["Mg", "2a", 0, 0, 0]}, "method": {"name": "r²SCAN supercell at one k-point, searched from several starting structures in PBEsol, corrected for its size, and set against HSE06's band edges", "program": "VASP 6.6.1, with our DFT code for the band edges and the permittivity, and pydefect 0.10.1 for the correction", "known_error": "This sort of defect wasn't checked systematically, but donors' levels deeper than 0.1 eV were 0.4 eV from measured ones on average, and anion vacancies' 0.6 eV; formation energies were 0.5 eV off for Schottky and Frenkel pairs, nearly all in halides, and a like calculation of neutral oxygen vacancies was 0.8 eV off."}, "notes": ["Charges from +2 to 0 were calculated, in a supercell of 48 atoms whose images lie 10.7 Å apart. There, at one mean-value k-point, away from Γ, VASP relaxed nine defect structures with PBEsol, and then, with r²SCAN, the best at each charge that the defect held. A relaxation stops, often at its first step in the second functional, once it is predicted to gain under 4 meV more in the first or 8 meV in the second, and that gain is counted. One that runs out of steps may have up to 50 meV left. The size correction (after Kumagai and Oba) uses a static permittivity of 10.3 to 10.9 by axis. Of two sites it is on the one that is lowest at a charge of +2, by 0.13 eV in PBEsol. Its other charges were started only there, and on another site its levels may differ.", "Only the nearest neighbours are listed, so longer bonds may be left out.", "The remaining notes are on the crystal's structure and ground state.", "The gap in r²SCAN is typically 20 to 30% too narrow, by our tests."], "caution": "Some of these results are doubtful; see the notes after them.", "structure": {"cell": {"a": 5.8, "c": 10.888}, "sites": [["Mg", "2a", 0, 0, 0], ["Mg", "2c", 0, 0.5, 0.25], ["Sn", "2b", 0, 0, 0.5], ["Si", "2d", 0, 0.5, 0.75], ["P", "8g", 0.2287, 0.273, 0.8661]], "relaxed_in": "r²SCAN", "starting_structure": "a calculated one from the Open Quantum Materials Database"}, "values": {"host_band_gap_eV": 2.34, "stable_charges": null, "transition_levels": [{"charges": "+2/+1", "above_valence_band_eV": null, "below_conduction_band_eV": null}, {"charges": "+1/0", "above_valence_band_eV": null, "below_conduction_band_eV": null}], "formation_energy_with_fermi_level_at_valence_band_top_eV": {"+2": -1.61, "+1": null, "0": 1.75}, "formation_energy_with_fermi_level_in_mid_gap_eV": null, "growth_for_these_energies": {"favours_the_defect": "most", "chemical_potentials_from_elements_at_0_K_eV": {"Sn": 0.0, "Mg": -1.32}, "in_equilibrium_with": ["elemental Sn", "solid MgSiP₂ from the Materials Project", "solid MgP₄ from the Materials Project"]}, "opposite_growth": {"chemical_potentials_from_elements_at_0_K_eV": {"Sn": -0.04, "Mg": -1.25}, "in_equilibrium_with": ["solid MgSiP₂ from the Materials Project", "solid MgP₄ from the Materials Project", "solid Mg₃P₂ from the Materials Project"], "adds_to_formation_energy_eV": 0.11}, "unpaired_electrons": {"+2": 0, "+1": 1, "0": 0}}, "ground_state": {"method": "r²SCAN", "program": "our DFT code", "energy_above_hull_meV_per_atom": 4, "magnetic_order": "none"}, "notes_on_the_results": {"notes": ["Aligned by the mean electrostatic potential, HSE06's valence-band top lies 0.29 eV below r²SCAN's, and its conduction-band bottom 0.08 eV above r²SCAN's, whose gap is 1.97 eV with the supercell's settings. These values leave out spin–orbit coupling, which hardly changes the ground state's gap. Unless it is said below, a deep level stays put while those edges move, so its depth changes by that edge's shift.", "The charges' crossing (+2/0) lies 1.68 eV above the valence-band top.", "At a charge of +2, it has 4 P at 2.56 Å, where Mg had 4 P at 2.53 Å. At a charge of 0, it has 4 P at 2.64 to 2.77 Å, where Mg had 4 P at 2.53 Å, and lies 0.5 Å off the site. At a charge of +1 the defect has the localised electron. 30% of its orbital is on one Sn, with 44% in all on four P nearby. The Sn's 4 bonds to P, of 2.56 Å, lengthen by 0.08 Å.", "These energies put the crystal 4 meV per atom above its competing phases of other formulas, which is within the functional's error, so it is taken as level with them, which narrows the chemical potentials' range or fixes them.", "The following capture's numbers are only for information, and aren't settled, since the energy of one of its two charges isn't. At a charge of +1 the defect can capture a hole from the valence-band top, which frees 1.40 eV. The atoms then move, by 1.8 amu^½ Å in mass-weighted distance, and give 0.26 eV to phonons, so the emission peaks at 1.14 eV. Of that relaxation, 0.06 eV is the correction for the cell's size, mostly for the ions' polarisation beyond it. The motion and its forces are only those within the cell. By the forces that set off that motion, the phonons' mean energy is 36 meV, and so the Huang–Rhys factor is 7.3. That makes the band 0.23 eV wide at half its height in the cold, and 0.29 eV at 300 K. The two states' parabolas cross 1.2 eV up, which is the classical barrier to capture without light. Any error in HSE06's gap passes into these energies.", "No run was made at a negative charge, since the search stops where PBEsol shows no level of the defect's own for more electrons, so such a state isn't ruled out.", "At a charge of +1 the electron is loosely trapped. In our tests such ones came out up to 1.1 eV deeper than in HSE06, so that charge's energy and levels aren't settled. That charge may be the lowest in mid-gap, so the energy there isn't settled.", "These numbers aren't settled, and are only for information. The charges that came out stable are +2, +1 and 0. With the Fermi level at the valence-band top, the formation energy came out at −0.21 eV at a charge of +1. A localised carrier's energy is from an orbital of the distorted cell without it, and moves with its band edge from r²SCAN to HSE06. Counted from the valence-band top, the runs put the level (+2/+1) at 1.40 eV and the level (+1/0) at 1.97 eV. In mid-gap the formation energy came out at 0.73 eV.", "With the Fermi level less than 0.81 eV above the valence-band top its energy is below zero, so it would form until it had pushed the Fermi level back."]}, "run_times": {"this_property": ["Our DFT code, r²SCAN single point (8 atoms, 4×4×4 k-mesh): 6 s on 4 vCPUs (AMD EPYC).", "Our DFT code, HSE06 single point with band energies (8 atoms, 4×4×4 k-mesh, bands at 2 k-points): 41 s on 16 vCPUs (AMD EPYC).", "Our DFT code, r²SCAN single point with band energies (8 atoms, 5×5×5 k-mesh, bands at 4 k-points): 9 s on 4 vCPUs (AMD EPYC).", "Our DFT code, r²SCAN DFPT Γ-point phonons, permittivity and Born charges with their ground state (8 atoms, 75 k-points, further k-points of its own for the field's response): 23 s on 16 vCPUs (AMD EPYC).", "pydefect, finite-size charge corrections, 10 runs: 2 to 4 s each on 4 vCPUs (AMD EPYC), summing to 25 s.", "Its runs, timed or not, include those on the perfect crystal, and any on an element, but not those behind its hull of competing phases."]}}